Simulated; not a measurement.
{"formula": "Pd2Sn", "space_group": "P6_3/mmc", "property": "Bader charges", "method": {"name": "r²SCAN, with Bader's analysis of the density", "program": "our DFT code", "known_error": "In our tests on over 100 crystals, our DFT code's and VASP's mean charges of an element differed by 0.01 e in the median, and by about 0.3 e at most, in perchlorates, where our DFT code's match a calculation with all the electrons."}, "notes": ["Sites are numbered by element in the order of the structure's list, and are given only where an element's atoms differ by 0.05 e or more.", "A Bader charge is not an oxidation state: in a salt it's usually smaller, and in an alloy it also counts how the atoms share the space.", "Our own script averages the atoms' charges, and gives any maximum of the density on a bond between two like atoms of a non-metal or metalloid to those atoms.", "Electrons between the atoms, as in an electride, count as an atom's unless the density has a maximum there.", "The values leave out spin–orbit coupling."], "caution": "The crystal's structure or ground state is in some doubt; see the notes after the results.", "structure": {"cell": {"a": 4.525, "c": 5.674}, "sites": [["Pd", "2a", 0, 0, 0], ["Pd", "2c", "1/3", "2/3", 0.25], ["Sn", "2d", "1/3", "2/3", 0.75]], "relaxed_in": "r²SCAN", "starting_structure": "a calculated one from the Alexandria database"}, "values": {"mean_charges_e": {"Pd": -0.38, "Sn": 0.77}, "charges_of_unlike_sites_e": {"Pd1": -0.27, "Pd2": -0.5}, "mean_basin_volumes_Å3": {"Pd": 17.0, "Sn": 16.3}}, "ground_state": {"method": "r²SCAN", "program": "our DFT code", "energy_above_hull_meV_per_atom": 29, "magnetic_order": "none"}, "notes_on_the_results": {"notes": ["The remaining notes are on the crystal's structure and ground state.", "The crystal lies 29 meV per atom above another structure of this formula, one from the Materials Project in space group Pnma."]}, "run_times": {"this_property": ["Our DFT code, r²SCAN single point with Bader charges (6 atoms, 1,089 k-points): 17 s on 4 vCPUs (Intel Xeon)."]}}